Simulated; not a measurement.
{"formula": "Ca2AlSi2", "space_group": "P4/mbm", "property": "optical response and colour of a metal", "method": {"name": "r²SCAN", "program": "dft", "known_error": "In our tests on 21 metals, its reflectance near 633 nm missed the measured one by 4 percentage points in the median, but by 19 to 28 in copper, TiN and AuAl₂, and in an earlier test by 38 in VN."}, "notes": ["The spectrum is that of independent particles, without local fields or spin–orbit coupling. The free electrons' damping isn't calculated, but taken as 0.1 eV. The transitions between bands are smeared by 0.1 eV, and their lifetimes, which would smooth peaks and dips, are left out.", "A reflectance is a flat surface's at normal incidence, and the colour is that of its mirror reflection in daylight. They and ε are means over polarisations. The film is free-standing and has that mean ε, and the sunlight is AM1.5G. The sphere is far smaller than the wavelength, and a value for a range is a mean over photon energy. The dip is the lowest clear local minimum from 390 to 750 nm, and its place is only rough.", "The lowest plasmon is taken as the first energy at which ε₁ rises through zero with an ε₂ under 2, or under 5 if that zero is sharp. The strongest peak of energy loss can lie far higher. Over 8 eV ε₁ often grazes zero, so the plasmon can be many eV wide, and another zero could have counted. Its energy hasn't been tested against measurement."], "structure": {"cell": {"a": 6.863, "c": 4.566}, "sites": [["Ca", "4g", 0.1757, 0.6757, 0], ["Al", "2b", 0, 0, 0.5], ["Si", "4h", 0.3772, 0.8772, 0.5]], "relaxed_in": "r²SCAN", "starting_structure": "a calculated one from the Alexandria database"}, "values": {"unscreened_plasma_energy_of_free_electrons_eV": 3.57, "least_unscreened_plasma_energy_over_polarisations_eV": 3.11, "polarisation_of_plasmon_and_onset": "across c", "lowest_plasmon_eV": 13.74, "interband_onset_eV": null, "reflectance_percent": {"450 nm": 49, "550 nm": 49, "633 nm": 40, "650 nm": 41}, "permittivity_at_633_nm": {"ε1": 6.9, "ε2": 12}, "dip_in_reflectance": {"wavelength_nm": 630, "reflectance_percent": 40}, "interband_ε2": {"0.5 eV": 24, "0.75 eV": 16, "1 eV": 18, "1.25 eV": 22, "1.5 eV": 18, "2 eV": 12, "3 eV": 19, "5 eV": 5.5}, "colour_CIELAB": {"L*": 74, "a*": -6, "b*": -2, "C*": 7}, "sunlight_absorbed_by_an_opaque_piece_percent": 50, "daylight_through_a_10_nm_film_percent": 24, "width_of_hyperbolic_range_eV": 0.0, "absorption_of_a_small_sphere_in_water_um2_per_um3": {"400 to 700 nm": 13, "700 to 1350 nm": 6.5}, "mean_interband_ε2_from_800_to_2500_nm": 19}, "ground_state": {"method": "r²SCAN", "program": "dft", "energy_above_hull_meV_per_atom": 55, "magnetic_order": "none"}, "notes_on_the_results": {"notes": ["The free electrons' plasma energy is 3.57 eV (3.8 across c and 3.1 along c). The plasmon is given for light polarised across c, where the crystal conducts best. That polarisation's ε₁ first rises through zero at 0.84 eV, but with an ε₂ of 18 that is too damped to count as a plasmon. The lowest zero that is sharp, or has little loss, is the plasmon at 13.74 eV.", "Up to 8 eV, the mean ε₂ of the transitions between bands has local peaks of 23 at 1.3 eV, 21 at 2.8 eV and 7.1 at 5.4 eV. For light polarised across c, the ε₂ of the transitions between bands is already over 1 at 0.3 eV, the lowest energy that is looked at, so no onset is given. A clear window, in which it stays under 1 just above the plasmon, is looked for only where the plasmon lies under 5 eV.", "At 633 nm, depending on the polarisation, it reflects 41% across c and 38% along c, a contrast of 3 points.", "Between 0.5 and 5 eV, a small sphere of it in water absorbs with its most prominent peak at 1.88 eV, where its cross-section for each volume is 11 μm² per μm³ and ε is 5.0 + 11i for the polarisation that absorbs most. By 5 eV that cross-section has risen further, to 97. The sphere's plasmon needs ε₁ near −3.5 and a small ε₂.", "From 2.79 eV to 5.47 eV, ε₁ is negative for one polarisation and positive for another, and that is the widest of several such stretches. But to count as hyperbolic it has to be larger in size than ε₂ in both, and no such range is 0.05 eV wide. Within that stretch it comes nearest at 3.84 eV, where ε is −8.0 + 9.7i across c and 5.5 + 6.7i along c."]}, "run_times": {"this_property": ["r²SCAN single point with independent-particle optics (10 atoms, 300 k-points, 150-point k-mesh for the optics, 114 bands, k·p interpolation between the k-points): 49 s on 4 vCPUs (AMD EPYC)."]}}